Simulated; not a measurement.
{"formula": "La2RuAg", "space_group": "P2/m", "property": "optical response and colour of a metal", "method": {"name": "r²SCAN", "program": "dft", "known_error": "In our tests on 21 metals, its reflectance near 633 nm missed the measured one by 4 percentage points in the median, but by 19 to 28 in copper, TiN and AuAl₂, and in an earlier test by 38 in VN."}, "notes": ["The spectrum is that of independent particles, without local fields or spin–orbit coupling. The free electrons' damping isn't calculated, but taken as 0.1 eV. The transitions between bands are smeared by 0.1 eV, and their lifetimes, which would smooth peaks and dips, are left out.", "A reflectance is a flat surface's at normal incidence, and the colour is that of its mirror reflection in daylight. They and ε are means over polarisations. The film is free-standing and has that mean ε, and the sunlight is AM1.5G. The sphere is far smaller than the wavelength, and a value for a range is a mean over photon energy.", "r²SCAN puts the filled d bands of Ag too high, so any transitions from them begin too low, in a true metal by some tenths of an eV. r²SCAN misplaces the f levels of La, so the transitions from or to them are unreliable.", "The lowest plasmon is taken as the first energy at which ε₁ rises through zero with an ε₂ under 2, or under 5 if that zero is sharp. The strongest peak of energy loss can lie far higher. Over 8 eV ε₁ often grazes zero, so the plasmon can be many eV wide, and another zero could have counted. Its energy hasn't been tested against measurement."], "structure": {"cell": {"a": 3.482, "b": 3.792, "c": 7.762, "beta": 98.31}, "sites": [["La", "2m", 0.4102, 0, 0.2214], ["Ru", "1b", 0, 0.5, 0], ["Ag", "1f", 0, 0.5, 0.5]], "relaxed_in": "r²SCAN", "starting_structure": "a calculated one from the Alexandria database"}, "values": {"unscreened_plasma_energy_of_free_electrons_eV": 4.04, "least_unscreened_plasma_energy_over_polarisations_eV": 3.66, "polarisation_of_plasmon_and_onset": "in the direction in which the crystal conducts best", "lowest_plasmon_eV": 10.91, "interband_onset_eV": null, "reflectance_percent": {"450 nm": 53, "550 nm": 56, "633 nm": 60, "650 nm": 60}, "permittivity_at_633_nm": {"ε1": -2.7, "ε2": 27}, "interband_ε2": {"0.5 eV": 27, "0.75 eV": 27, "1 eV": 22, "1.25 eV": 27, "1.5 eV": 31, "2 eV": 25, "3 eV": 15, "5 eV": 6.9}, "plasmonic_quality_−ε1/ε2_at_633_nm": 0.1, "colour_CIELAB": {"L*": 80, "a*": 1, "b*": 3, "C*": 3}, "sunlight_absorbed_by_an_opaque_piece_percent": 43, "daylight_through_a_10_nm_film_percent": 20, "width_of_hyperbolic_range_eV": 0.0, "absorption_of_a_small_sphere_in_water_um2_per_um3": {"400 to 700 nm": 14, "700 to 1350 nm": 4.2}, "mean_interband_ε2_from_800_to_2500_nm": 27}, "ground_state": {"method": "r²SCAN", "program": "dft", "energy_above_hull_meV_per_atom": 42, "magnetic_order": "none"}, "notes_on_the_results": {"notes": ["The free electrons' plasma energy is 4.04 eV (4.6 along b, 3.7 at 12° from c and 3.7 at 21° from a). The plasmon is given for light polarised in the direction in which the crystal conducts best. That polarisation's ε₁ first rises through zero at 0.92 eV, but with an ε₂ of 32 that is too damped to count as a plasmon. The lowest zero that is sharp, or has little loss, is the plasmon at 10.91 eV.", "Up to 8 eV, the mean ε₂ of the transitions between bands has a local peak of 31 at 1.6 eV. For light polarised in the direction in which the crystal conducts best, the ε₂ of the transitions between bands is already over 1 at 0.3 eV, the lowest energy that is looked at, so no onset is given. A clear window, in which it stays under 1 just above the plasmon, is looked for only where the plasmon lies under 5 eV.", "At 633 nm, depending on the polarisation, the reflectance runs from 54 to 63%, a contrast of 9 points.", "The absorption of a small sphere of it in water has no strong, clear peak between 0.5 and 5 eV, but rises to 73 μm² per μm³ by 5 eV. The sphere's plasmon needs ε₁ near −3.5 and a small ε₂.", "From 1.64 eV to 1.90 eV, ε₁ is negative for one polarisation and positive for another, and that is the widest of several such stretches. But to count as hyperbolic it has to be larger in size than ε₂ in both, and no such range is 0.05 eV wide. Within that stretch it comes nearest at 1.83 eV, where ε is −2.0 + 21i at 26° from a and 4.0 + 39i at 34° from c."]}, "run_times": {"this_property": ["r²SCAN single point with independent-particle optics (4 atoms, 576 k-points, 288-point k-mesh for the optics, 88 bands, k·p interpolation between the k-points): 90 s on 4 vCPUs (AMD EPYC)."]}}